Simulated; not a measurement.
{"series": "A free film of ZrO2 with faces that come from the fluorite cube's {111}, 4 layers of cations thick, at its crystal's own lattice, bare", "what_changes": "the phase and its face", "about": "These values are gathered from the members' own records, and the series may have further members that aren't given here. A pair of members is compared in the methods that have both. The methods disagree on it if two put it in opposite orders, each by more than any stated margin, and it's otherwise too close to tell if one is within that margin. Signs are counted likewise. A percentage is null where the mean size is within the margin. Agreement between methods doesn't show that they're right.", "quantities": [{"quantity": "the mean surface energy of its two faces, in J/m²", "methods_and_checks": ["Single points, in VASP unless another code is named, on r²SCAN+rVV10 structures that the learned potential PET-MAD searched, at 0 K with static nuclei. One-shot HSE06 is HSE06's energy and levels on r²SCAN+rVV10's orbitals, without self-consistency. r²SCAN+rVV10's bare surface energies, as means over Wulff shapes, against 17 measured on oxides, nearly all by calorimetry on powders: 28% off on average (our mark is 25%), and 7 are too large in size; the changes between them are 79% off (mark 50%), and 37 of 49 go the right way. This missed our marks. The measurements disagree too: monoclinic ZrO2 has 3.45 J/m² by its heat of solution (Radha et al., 2009), and 1.93 by that of adsorbing water (Drazin and Castro, 2015). r²SCAN+rVV10's shifts of the outer atoms, against 18 from diffraction on TiO2, Al2O3, MgO and ZnO: 64% off on average (our mark is 40%), and 12 are too large in size; 16 of 18 have the right sign. This missed our marks. A search with twice the effort, from another seed, found a lower form, by over 0.02 J/m², in 0 of 40 bare films that keep their phase. The largest gain was 0.00 J/m², or 0% of their mean surface energy. The records give the forms so found, but a film with no such start may have missed as much."], "members": [{"member": "antipolar orthorhombic (Pbca), (211)", "r²SCAN+rVV10": 1.483, "r²SCAN": 1.243, "PBEsol": 1.193, "LDA": 1.436, "one-shot HSE06": 1.146}, {"member": "cubic (Fm-3m), (111)", "note": "It keeps its phase only while its symmetry is held.", "r²SCAN+rVV10": 1.27, "r²SCAN": 1.035, "PBEsol": 1.022, "LDA": 1.268, "one-shot HSE06": 0.967, "HSE06": 0.969}, {"member": "cubic P-43m (the rhombohedral R3m phase before any strain), (111)", "note": "It keeps its phase only while its symmetry is held. Its cut leaves two unlike faces.", "r²SCAN+rVV10": 1.39, "r²SCAN": 1.163, "PBEsol": 1.132, "LDA": 1.364, "one-shot HSE06": 1.086, "HSE06": 1.085}, {"member": "monoclinic (P2₁/c), (-111)", "r²SCAN+rVV10": 1.36, "r²SCAN": 1.139, "PBEsol": 1.081, "LDA": 1.294, "one-shot HSE06": 1.042, "HSE06": 1.041}, {"member": "monoclinic (P2₁/c), (111)", "r²SCAN+rVV10": 1.564, "r²SCAN": 1.343, "PBEsol": 1.287, "LDA": 1.525, "one-shot HSE06": 1.247, "HSE06": 1.246}, {"member": "non-polar orthorhombic (Pbcn), (111)", "note": "A film that we count as having left this phase is 0.22 J/m² lower in r²SCAN+rVV10. ZrO2's free Pbcn crystal isn't quite a minimum in r²SCAN+rVV10. Any faces with which it leaves its phase are passed over, so its faces needn't be those that it has at other thicknesses.", "r²SCAN+rVV10": 1.535, "r²SCAN": 1.324, "PBEsol": 1.242, "LDA": 1.455, "one-shot HSE06": 1.221}, {"member": "polar orthorhombic (Pca2₁), (111)", "note": "Its faces have over 11 μC/cm² of uncancelled charge."}, {"member": "tetragonal (P4₂/nmc), (101)", "r²SCAN+rVV10": 1.457, "r²SCAN": 1.236, "PBEsol": 1.189, "LDA": 1.41, "one-shot HSE06": 1.157, "HSE06": 1.155}], "agreement": {"margin": 0.02, "all methods": {"on_each_member's_sign": {"agree": 7, "disagree": 0}, "on_each_pair's_order": {"agree": 18, "disagree": 0, "too_close_to_tell": 3}}, "r²SCAN against r²SCAN+rVV10": {"on_each_member's_sign": {"agree": 7, "disagree": 0}, "on_each_pair's_order": {"agree": 19, "disagree": 0, "too_close_to_tell": 2}, "mean_difference": -0.225, "mean_absolute_difference_as_percent_of_the_mean_size": 15.7, "mean_absolute_difference_in_changes_between_members_as_percent_of_their_mean_size": 9.1}, "PBEsol against r²SCAN+rVV10": {"on_each_member's_sign": {"agree": 7, "disagree": 0}, "on_each_pair's_order": {"agree": 20, "disagree": 0, "too_close_to_tell": 1}, "mean_difference": -0.273, "mean_absolute_difference_as_percent_of_the_mean_size": 19.0, "mean_absolute_difference_in_changes_between_members_as_percent_of_their_mean_size": 15.8}, "LDA against r²SCAN+rVV10": {"on_each_member's_sign": {"agree": 7, "disagree": 0}, "on_each_pair's_order": {"agree": 20, "disagree": 0, "too_close_to_tell": 1}, "mean_difference": -0.0439, "mean_absolute_difference_as_percent_of_the_mean_size": 3.1, "mean_absolute_difference_in_changes_between_members_as_percent_of_their_mean_size": 24.3}, "one-shot HSE06 against r²SCAN+rVV10": {"on_each_member's_sign": {"agree": 7, "disagree": 0}, "on_each_pair's_order": {"agree": 20, "disagree": 0, "too_close_to_tell": 1}, "mean_difference": -0.313, "mean_absolute_difference_as_percent_of_the_mean_size": 21.8, "mean_absolute_difference_in_changes_between_members_as_percent_of_their_mean_size": 11.6}, "HSE06 against r²SCAN+rVV10": {"on_each_member's_sign": {"agree": 5, "disagree": 0}, "on_each_pair's_order": {"agree": 10, "disagree": 0}, "mean_difference": -0.309, "mean_absolute_difference_as_percent_of_the_mean_size": 21.9, "mean_absolute_difference_in_changes_between_members_as_percent_of_their_mean_size": 7.6}}}, {"quantity": "the film's energy over the compound's usual crystal, in meV per cation", "methods_and_checks": ["Single points, in VASP unless another code is named, on r²SCAN+rVV10 structures that the learned potential PET-MAD searched, at 0 K with static nuclei. One-shot HSE06 is HSE06's energy and levels on r²SCAN+rVV10's orbitals, without self-consistency. r²SCAN+rVV10's bare surface energies, as means over Wulff shapes, against 17 measured on oxides, nearly all by calorimetry on powders: 28% off on average (our mark is 25%), and 7 are too large in size; the changes between them are 79% off (mark 50%), and 37 of 49 go the right way. This missed our marks. The measurements disagree too: monoclinic ZrO2 has 3.45 J/m² by its heat of solution (Radha et al., 2009), and 1.93 by that of adsorbing water (Drazin and Castro, 2015). r²SCAN+rVV10's shifts of the outer atoms, against 18 from diffraction on TiO2, Al2O3, MgO and ZnO: 64% off on average (our mark is 40%), and 12 are too large in size; 16 of 18 have the right sign. This missed our marks. A search with twice the effort, from another seed, found a lower form, by over 0.02 J/m², in 0 of 40 bare films that keep their phase. The largest gain was 0.00 J/m², or 0% of their mean surface energy. The records give the forms so found, but a film with no such start may have missed as much."], "members": [{"member": "antipolar orthorhombic (Pbca), (211)", "r²SCAN+rVV10": 547.8, "r²SCAN": 481.3, "PBEsol": 464.8, "LDA": 536.5, "one-shot HSE06": 461.8}, {"member": "cubic (Fm-3m), (111)", "note": "It keeps its phase only while its symmetry is held.", "r²SCAN+rVV10": 581.0, "r²SCAN": 528.5, "PBEsol": 499.5, "LDA": 537.0, "one-shot HSE06": 511.7, "HSE06": 507.7}, {"member": "cubic P-43m (the rhombohedral R3m phase before any strain), (111)", "note": "It keeps its phase only while its symmetry is held. Its cut leaves two unlike faces.", "r²SCAN+rVV10": 577.8, "r²SCAN": 521.4, "PBEsol": 498.5, "LDA": 545.1, "one-shot HSE06": 508.9, "HSE06": 505.9}, {"member": "monoclinic (P2₁/c), (-111)", "r²SCAN+rVV10": 471.0, "r²SCAN": 394.3, "PBEsol": 374.4, "LDA": 447.9, "one-shot HSE06": 360.9, "HSE06": 360.5}, {"member": "monoclinic (P2₁/c), (111)", "r²SCAN+rVV10": 603.1, "r²SCAN": 517.6, "PBEsol": 496.2, "LDA": 587.9, "one-shot HSE06": 480.8, "HSE06": 480.4}, {"member": "non-polar orthorhombic (Pbcn), (111)", "note": "A film that we count as having left this phase is 0.22 J/m² lower in r²SCAN+rVV10. ZrO2's free Pbcn crystal isn't quite a minimum in r²SCAN+rVV10. Any faces with which it leaves its phase are passed over, so its faces needn't be those that it has at other thicknesses.", "r²SCAN+rVV10": 719.7, "r²SCAN": 623.9, "PBEsol": 626.5, "LDA": 745.5, "one-shot HSE06": 567.9}, {"member": "polar orthorhombic (Pca2₁), (111)", "note": "Its faces have over 11 μC/cm² of uncancelled charge.", "r²SCAN+rVV10": 590.4, "r²SCAN": 520.9, "PBEsol": 502.7, "LDA": 576.9, "one-shot HSE06": 497.5, "HSE06": 497.4}, {"member": "tetragonal (P4₂/nmc), (101)", "r²SCAN+rVV10": 577.8, "r²SCAN": 518.1, "PBEsol": 500.3, "LDA": 554.9, "one-shot HSE06": 507.2, "HSE06": 505.1}], "agreement": {"margin": 3.0, "all methods": {"on_each_member's_sign": {"agree": 8, "disagree": 0}, "on_each_pair's_order": {"agree": 17, "disagree": 10, "too_close_to_tell": 1}}, "r²SCAN against r²SCAN+rVV10": {"on_each_member's_sign": {"agree": 8, "disagree": 0}, "on_each_pair's_order": {"agree": 20, "disagree": 4, "too_close_to_tell": 4}, "mean_difference": -70.3, "mean_absolute_difference_as_percent_of_the_mean_size": 12.1, "mean_absolute_difference_in_changes_between_members_as_percent_of_their_mean_size": 24.4}, "PBEsol against r²SCAN+rVV10": {"on_each_member's_sign": {"agree": 8, "disagree": 0}, "on_each_pair's_order": {"agree": 20, "disagree": 3, "too_close_to_tell": 5}, "mean_difference": -88.2, "mean_absolute_difference_as_percent_of_the_mean_size": 15.1, "mean_absolute_difference_in_changes_between_members_as_percent_of_their_mean_size": 16.1}, "LDA against r²SCAN+rVV10": {"on_each_member's_sign": {"agree": 8, "disagree": 0}, "on_each_pair's_order": {"agree": 24, "disagree": 2, "too_close_to_tell": 2}, "mean_difference": -17.1, "mean_absolute_difference_as_percent_of_the_mean_size": 4.0, "mean_absolute_difference_in_changes_between_members_as_percent_of_their_mean_size": 30.7}, "one-shot HSE06 against r²SCAN+rVV10": {"on_each_member's_sign": {"agree": 8, "disagree": 0}, "on_each_pair's_order": {"agree": 19, "disagree": 7, "too_close_to_tell": 2}, "mean_difference": -96.5, "mean_absolute_difference_as_percent_of_the_mean_size": 16.5, "mean_absolute_difference_in_changes_between_members_as_percent_of_their_mean_size": 47.2}, "HSE06 against r²SCAN+rVV10": {"on_each_member's_sign": {"agree": 6, "disagree": 0}, "on_each_pair's_order": {"agree": 5, "disagree": 7, "too_close_to_tell": 3}, "mean_difference": -90.7, "mean_absolute_difference_as_percent_of_the_mean_size": 16.0, "mean_absolute_difference_in_changes_between_members_as_percent_of_their_mean_size": 55.2}}}, {"quantity": "the film's gap, in eV", "methods_and_checks": ["Single points, in VASP unless another code is named, on r²SCAN+rVV10 structures that the learned potential PET-MAD searched, at 0 K with static nuclei. One-shot HSE06 is HSE06's energy and levels on r²SCAN+rVV10's orbitals, without self-consistency. The crystals' ionisation energies in HSE06, one-shot or self-consistent, against 9 from photoemission on oxides and GaN: 7% off on average (our mark is 10%), and 3 are too large in size; the changes between them are 71% off (mark 50%), and 24 of 27 go the right way. This missed our marks. A search with twice the effort, from another seed, found a lower form, by over 0.02 J/m², in 0 of 40 bare films that keep their phase. The largest gain was 0.00 J/m², or 0% of their mean surface energy. The records give the forms so found, but a film with no such start may have missed as much. One-shot gaps are wider than self-consistent ones by 10% in TiO2, 32% in CeO2, and within 5% of them in our other compounds that had both."], "members": [{"member": "antipolar orthorhombic (Pbca), (211)", "r²SCAN+rVV10": 4.02, "one-shot HSE06": 5.21}, {"member": "cubic (Fm-3m), (111)", "note": "It keeps its phase only while its symmetry is held.", "r²SCAN+rVV10": 4.11, "one-shot HSE06": 5.31, "HSE06": 5.21}, {"member": "cubic P-43m (the rhombohedral R3m phase before any strain), (111)", "note": "It keeps its phase only while its symmetry is held. Its cut leaves two unlike faces.", "r²SCAN+rVV10": 4.15, "one-shot HSE06": 5.4, "HSE06": 5.29}, {"member": "monoclinic (P2₁/c), (-111)", "r²SCAN+rVV10": 3.97, "one-shot HSE06": 5.16, "HSE06": 5.05}, {"member": "monoclinic (P2₁/c), (111)", "r²SCAN+rVV10": 4.26, "one-shot HSE06": 5.46, "HSE06": 5.36}, {"member": "non-polar orthorhombic (Pbcn), (111)", "note": "A film that we count as having left this phase is 0.22 J/m² lower in r²SCAN+rVV10. ZrO2's free Pbcn crystal isn't quite a minimum in r²SCAN+rVV10. Any faces with which it leaves its phase are passed over, so its faces needn't be those that it has at other thicknesses.", "r²SCAN+rVV10": 4.44, "one-shot HSE06": 5.66}, {"member": "polar orthorhombic (Pca2₁), (111)", "note": "Its faces have over 11 μC/cm² of uncancelled charge.", "r²SCAN+rVV10": 3.26, "one-shot HSE06": 4.47, "HSE06": 4.27}, {"member": "tetragonal (P4₂/nmc), (101)", "r²SCAN+rVV10": 4.23, "one-shot HSE06": 5.46, "HSE06": 5.34}], "agreement": {"margin": 0.05, "all methods": {"on_each_member's_sign": {"agree": 8, "disagree": 0}, "on_each_pair's_order": {"agree": 24, "disagree": 0, "too_close_to_tell": 4}}, "one-shot HSE06 against r²SCAN+rVV10": {"on_each_member's_sign": {"agree": 8, "disagree": 0}, "on_each_pair's_order": {"agree": 25, "disagree": 0, "too_close_to_tell": 3}, "mean_difference": 1.21, "mean_absolute_difference_as_percent_of_the_mean_size": 29.9, "mean_absolute_difference_in_changes_between_members_as_percent_of_their_mean_size": 6.6}, "HSE06 against r²SCAN+rVV10": {"on_each_member's_sign": {"agree": 6, "disagree": 0}, "on_each_pair's_order": {"agree": 12, "disagree": 0, "too_close_to_tell": 3}, "mean_difference": 1.09, "mean_absolute_difference_as_percent_of_the_mean_size": 27.3, "mean_absolute_difference_in_changes_between_members_as_percent_of_their_mean_size": 12.7}}}, {"quantity": "the crystal's ionisation energy through the film's faces, as their mean, in eV", "methods_and_checks": ["Single points, in VASP unless another code is named, on r²SCAN+rVV10 structures that the learned potential PET-MAD searched, at 0 K with static nuclei. One-shot HSE06 is HSE06's energy and levels on r²SCAN+rVV10's orbitals, without self-consistency. The crystals' ionisation energies in HSE06, one-shot or self-consistent, against 9 from photoemission on oxides and GaN: 7% off on average (our mark is 10%), and 3 are too large in size; the changes between them are 71% off (mark 50%), and 24 of 27 go the right way. This missed our marks. A search with twice the effort, from another seed, found a lower form, by over 0.02 J/m², in 0 of 40 bare films that keep their phase. The largest gain was 0.00 J/m², or 0% of their mean surface energy. The records give the forms so found, but a film with no such start may have missed as much. One-shot gaps are wider than self-consistent ones by 10% in TiO2, 32% in CeO2, and within 5% of them in our other compounds that had both."], "members": [{"member": "antipolar orthorhombic (Pbca), (211)", "r²SCAN+rVV10": 7.43, "one-shot HSE06": 8.17}, {"member": "cubic (Fm-3m), (111)", "note": "It keeps its phase only while its symmetry is held.", "r²SCAN+rVV10": 7.16, "one-shot HSE06": 7.86, "HSE06": 7.82}, {"member": "cubic P-43m (the rhombohedral R3m phase before any strain), (111)", "note": "It keeps its phase only while its symmetry is held. Its cut leaves two unlike faces.", "r²SCAN+rVV10": 7.61, "one-shot HSE06": 8.33, "HSE06": 8.3}, {"member": "monoclinic (P2₁/c), (-111)", "r²SCAN+rVV10": 7.16, "one-shot HSE06": 7.89, "HSE06": 7.85}, {"member": "monoclinic (P2₁/c), (111)", "r²SCAN+rVV10": 7.23, "one-shot HSE06": 7.96, "HSE06": 7.92}, {"member": "non-polar orthorhombic (Pbcn), (111)", "note": "A film that we count as having left this phase is 0.22 J/m² lower in r²SCAN+rVV10. ZrO2's free Pbcn crystal isn't quite a minimum in r²SCAN+rVV10. Any faces with which it leaves its phase are passed over, so its faces needn't be those that it has at other thicknesses.", "r²SCAN+rVV10": 7.53, "one-shot HSE06": 8.27}, {"member": "polar orthorhombic (Pca2₁), (111)", "note": "Its faces have over 11 μC/cm² of uncancelled charge."}, {"member": "tetragonal (P4₂/nmc), (101)", "r²SCAN+rVV10": 7.6, "one-shot HSE06": 8.31, "HSE06": 8.27}], "agreement": {"margin": 0.05, "all methods": {"on_each_member's_sign": {"agree": 7, "disagree": 0}, "on_each_pair's_order": {"agree": 18, "disagree": 0, "too_close_to_tell": 3}}, "one-shot HSE06 against r²SCAN+rVV10": {"on_each_member's_sign": {"agree": 7, "disagree": 0}, "on_each_pair's_order": {"agree": 18, "disagree": 0, "too_close_to_tell": 3}, "mean_difference": 0.724, "mean_absolute_difference_as_percent_of_the_mean_size": 9.8, "mean_absolute_difference_in_changes_between_members_as_percent_of_their_mean_size": 7.5}, "HSE06 against r²SCAN+rVV10": {"on_each_member's_sign": {"agree": 5, "disagree": 0}, "on_each_pair's_order": {"agree": 8, "disagree": 0, "too_close_to_tell": 2}, "mean_difference": 0.68, "mean_absolute_difference_as_percent_of_the_mean_size": 9.2, "mean_absolute_difference_in_changes_between_members_as_percent_of_their_mean_size": 6.0}}}, {"quantity": "the mean surface stress, in N/m", "methods_and_checks": ["Single points, in VASP unless another code is named, on r²SCAN+rVV10 structures that the learned potential PET-MAD searched, at 0 K with static nuclei. One-shot HSE06 is HSE06's energy and levels on r²SCAN+rVV10's orbitals, without self-consistency. It hasn't been checked against measurements. A search with twice the effort, from another seed, found a lower form, by over 0.02 J/m², in 0 of 40 bare films that keep their phase. The largest gain was 0.00 J/m², or 0% of their mean surface energy. The records give the forms so found, but a film with no such start may have missed as much."], "members": [{"member": "antipolar orthorhombic (Pbca), (211)", "r²SCAN+rVV10": 3.65}, {"member": "cubic (Fm-3m), (111)", "note": "It keeps its phase only while its symmetry is held.", "r²SCAN+rVV10": 5.56}, {"member": "cubic P-43m (the rhombohedral R3m phase before any strain), (111)", "note": "It keeps its phase only while its symmetry is held. Its cut leaves two unlike faces.", "r²SCAN+rVV10": 5.24}, {"member": "monoclinic (P2₁/c), (-111)", "r²SCAN+rVV10": 2.91}, {"member": "monoclinic (P2₁/c), (111)", "r²SCAN+rVV10": 3.25}, {"member": "non-polar orthorhombic (Pbcn), (111)", "note": "A film that we count as having left this phase is 0.22 J/m² lower in r²SCAN+rVV10. ZrO2's free Pbcn crystal isn't quite a minimum in r²SCAN+rVV10. Any faces with which it leaves its phase are passed over, so its faces needn't be those that it has at other thicknesses.", "r²SCAN+rVV10": 1.87}, {"member": "polar orthorhombic (Pca2₁), (111)", "note": "Its faces have over 11 μC/cm² of uncancelled charge."}, {"member": "tetragonal (P4₂/nmc), (101)", "r²SCAN+rVV10": 4.94}]}]}